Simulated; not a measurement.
{"material": "amorphous SiO₂/largely crystalline HfO₂ with an oxide layer of Ag", "family": "dipole layers between amorphous silica and largely crystalline hafnia", "design": {"dopant": "Ag", "codopant": null, "share": 50}, "added_cations_1e14_per_cm2": {"Ag": 7.26}, "method": "Learned potentials made this structure. NEP89 quenched the two films, and PET-MAD relaxed them, and then, with every mass set to 25 u, melted the middle of the stack at 5000 K, held it at 3200 K for 4.5 ps, cooled it to 1400 K in 9 ps and then to 100 K, and relaxed it. r²SCAN at 500 eV (PAW, Γ point, dipole correction) then relaxed it for up to 12 steps, towards 0.12 eV/Å. Atoms tagged 0 stayed where the potentials put them, and those tagged 2 moved as one body. The undoped stacks' and crystalline oxides' values were calculated beforehand in the DFT code, with the same PAW files. A threshold shift is the vacuum step of a blank, which is the same stack with a layer of HfO₂, less this stack's.", "check_against_measurements": "This method missed its check: for six elements, differences between mean shifts were 0.32 V off, where 0.25 was allowed and predicting no change gives 0.44. That supports a large change's direction, and not its size. The other quantities are unchecked. No measured shift was compared for Ag.", "limits": "There is no silicon channel, gate metal or fixed charge, and the layer was put at the interface by hand. The potentials have no explicit long-range electrostatics. PET-MAD's energies favour large dipoles more than r²SCAN's do, so it probably exaggerates differences between layers. The slab's free faces can set its gap. The melt's height is fixed by an assumed volume for each oxide, which the added thickness mostly repeats.", "note": "This is one small glass. Its step scatters from glass to glass by 0.6 to 1.2 V, depending on the layer, so only the mean of many is a prediction. A state's shares are as the DFT code divides it among the atoms, and another division would give other shares.", "zero_of_the_shifts": "The blank only adds HfO₂ to HfO₂, which should shift nothing, yet its vacuum step lies 0.26 ± 0.05 V from that of the stack with no layer, for an unknown cause. So the zero of these shifts is unsure by about that much, and those from the blank were mostly more negative than the measured ones.", "threshold_shift_of_all_cells_V": {"mean": -0.943, "standard_error": 0.082, "cells": 121, "mean_from_the_stack_with_no_layer": -0.669}, "r2SCAN": {"vacuum_step_hafnia_less_silica_eV": -0.255, "slab_gap_eV": 2.145, "highest_filled_state_shares": {"O": 0.42, "Si": 0.01, "Hf": 0.0, "Ag": 0.56}, "lowest_empty_state_shares": {"O": 0.38, "Si": 0.03, "Hf": 0.04, "Ag": 0.55}, "threshold_shift_V": -1.115, "largest_force_left_eV_per_angstrom": 0.091, "dopants": {"Ag": {"effective_coordination_number": 2.69, "oxygen_bond_angstrom": 2.235, "share_of_its_oxygens_on_Si": 0.74, "share_of_its_oxygens_on_Hf": 0.58}}, "Si_O_Si_bridges": 40, "oxygens_on_one_Si": 16, "O_O_bonds": 0}, "structure_from_the_learned_potentials": {"cell_angstrom": [10.5, 10.5, 28.0], "elements": "O O Si O O O O Si Si O O Si O O O Si O O Si Si Si O O Si O O O Si O O Si Si O O O O O Si Si O O O Si Si O O Si O O Si O O O O O O O O O Si O Si Si O O O O Si Si O O Si Hf O O O Hf Hf O O O Hf O Hf O Hf Hf O O Hf Hf O O O O Hf O O O O Hf Hf O Hf Hf O O O O O O O O O Hf Hf Hf Hf O O O O O Hf O O Hf O O O O Hf O O O Hf Hf O O O Hf O O O O Ag Ag O O O Ag Ag Ag Ag Ag Ag", "tags": "100010111010110001101101111100110011101101010001000101011110010100001000112212121111212222222122211212122112112211121222122111111112122211221221111111111111", "positions_angstrom": [[9.828, 3.409, 9.687], [0.514, 7.755, 7.889], [7.578, 5.099, 5.928], [5.448, 2.96, 7.282], [0.698, 3.391, 15.358], [6.96, 9.418, 5.71], [2.004, 5.602, 15.122], [1.332, 0.319, 11.487], [3.374, 0.09, 9.338], [1.35, 4.02, 5.343], [3.061, 8.66, 13.738], [0.034, 3.964, 6.328], [0.55, 9.421, 11.396], [5.033, 7.931, 11.83], [3.249, 5.728, 5.574], [6.077, 6.374, 8.181], [7.47, 6.648, 5.354], [10.012, 6.002, 9.768], [9.7, 1.777, 9.861], [3.808, 7.034, 6.338], [7.02, 1.973, 11.506], [6.099, 1.002, 10.582], [5.039, 7.69, 5.509], [5.152, 1.054, 17.129], [1.352, 4.65, 11.12], [0.62, 1.385, 10.469], [6.506, 3.556, 11.227], [4.86, 3.829, 11.114], [6.71, 7.757, 7.614], [0.316, 5.029, 7.519], [6.171, 10.282, 9.509], [3.805, 7.528, 12.819], [4.504, 6.445, 7.712], [2.979, 3.756, 7.414], [7.956, 5.326, 19.212], [4.698, 9.674, 9.356], [1.352, 0.97, 12.952], [4.164, 3.02, 8.239], [10.212, 4.636, 10.7], [9.493, 4.672, 12.11], [4.05, 3.232, 5.091], [2.062, 6.201, 9.302], [5.555, 2.891, 5.675], [2.186, 4.055, 15.54], [9.461, 0.794, 8.522], [3.743, 1.508, 8.647], [9.966, 0.881, 6.992], [6.956, 9.02, 10.194], [0.534, 10.145, 6.68], [2.902, 4.169, 5.823], [2.411, 9.718, 8.419], [6.141, 6.482, 9.795], [6.595, 4.036, 5.163], [8.511, 1.626, 10.962], [0.008, 2.388, 6.715], [7.572, 7.167, 11.892], [4.315, 2.832, 12.243], [4.002, 5.224, 11.293], [2.518, 7.011, 11.895], [0.559, 6.25, 8.53], [9.084, 4.483, 5.762], [6.377, 7.649, 10.931], [1.488, 8.949, 7.333], [4.586, 3.75, 9.548], [8.576, 0.774, 6.182], [6.12, 1.372, 5.5], [6.996, 5.216, 7.463], [7.029, 0.372, 6.436], [2.524, 5.783, 10.822], [2.605, 8.134, 6.447], [6.599, 0.377, 8.061], [6.583, 7.89, 5.99], [5.204, 2.778, 14.101], [5.647, 7.571, 18.518], [6.473, 5.479, 22.901], [1.554, 0.231, 21.095], [7.146, 3.697, 18.36], [2.665, 8.978, 21.377], [8.79, 9.973, 16.82], [9.331, 3.729, 20.897], [0.058, 4.623, 18.431], [3.74, 3.627, 18.642], [0.265, 1.484, 17.905], [9.846, 6.352, 18.931], [4.031, 1.981, 22.866], [2.415, 7.586, 15.333], [0.078, 0.227, 22.482], [4.084, 0.231, 20.901], [9.279, 1.98, 22.857], [2.668, 1.98, 21.386], [7.915, 5.478, 21.373], [9.278, 5.483, 22.853], [6.474, 8.974, 22.902], [5.594, 1.581, 15.639], [1.222, 1.979, 22.909], [5.33, 0.225, 22.486], [4.081, 3.728, 20.902], [6.046, 4.474, 14.612], [5.394, 2.317, 18.207], [6.8, 3.726, 21.094], [3.752, 7.31, 18.763], [5.328, 7.225, 22.48], [2.884, 9.055, 19.209], [5.329, 3.726, 22.487], [7.917, 1.977, 21.379], [6.66, 7.401, 15.876], [1.844, 9.323, 16.503], [1.551, 3.728, 21.096], [5.429, 4.745, 17.527], [8.85, 7.337, 17.517], [9.328, 7.227, 20.89], [6.801, 0.227, 21.092], [3.371, 3.327, 14.726], [3.578, 0.715, 17.111], [10.417, 8.572, 16.927], [0.076, 3.728, 22.485], [7.058, 8.544, 17.614], [2.665, 5.48, 21.38], [1.221, 5.481, 22.903], [9.333, 0.232, 20.894], [2.5, 3.805, 17.115], [4.079, 7.226, 20.896], [6.474, 1.975, 22.906], [9.135, 0.321, 18.756], [0.28, 9.655, 18.668], [2.682, 2.002, 19.255], [2.077, 0.225, 18.35], [8.016, 9.193, 19.273], [8.364, 3.426, 16.866], [3.093, 5.463, 19.257], [3.759, 7.019, 16.715], [0.076, 7.228, 22.477], [0.895, 7.173, 17.973], [1.548, 7.229, 21.085], [4.031, 8.976, 22.852], [7.915, 8.977, 21.372], [5.338, 5.968, 15.825], [6.065, 10.262, 17.404], [6.799, 7.228, 21.084], [1.223, 8.975, 22.902], [10.321, 3.242, 17.152], [9.28, 8.979, 22.847], [4.029, 5.481, 22.857], [8.041, 2.013, 19.188], [6.836, 1.766, 13.111], [1.714, 0.229, 14.866], [7.532, 7.576, 13.959], [2.834, 0.215, 10.844], [4.276, 6.595, 14.1], [0.315, 7.641, 15.133], [7.79, 0.581, 15.113], [7.657, 4.823, 13.194], [1.757, 3.12, 12.751], [10.403, 5.759, 13.8], [9.335, 8.204, 11.011], [0.218, 8.693, 13.333]]}, "structure_after_r2SCAN": {"cell_angstrom": [10.5, 10.5, 28.0], "elements": "O O Si O O O O Si Si O O Si O O O Si O O Si Si Si O O Si O O O Si O O Si Si O O O O O Si Si O O O Si Si O O Si O O Si O O O O O O O O O Si O Si Si O O O O Si Si O O Si Hf O O O Hf Hf O O O Hf O Hf O Hf Hf O O Hf Hf O O O O Hf O O O O Hf Hf O Hf Hf O O O O O O O O O Hf Hf Hf Hf O O O O O Hf O O Hf O O O O Hf O O O Hf Hf O O O Hf O O O O Ag Ag O O O Ag Ag Ag Ag Ag Ag", "tags": "100010111010110001101101111100110011101101010001000101011110010100001000112212121111212222222122211212122112112211121222122111111112122211221221111111111111", "positions_angstrom": [[9.821, 3.406, 9.623], [0.514, 7.755, 7.889], [7.578, 5.099, 5.928], [5.448, 2.96, 7.282], [0.566, 3.258, 15.165], [6.96, 9.418, 5.71], [1.87, 5.488, 14.982], [1.323, 0.299, 11.435], [3.38, 0.086, 9.333], [1.35, 4.02, 5.343], [3.054, 8.624, 13.703], [0.034, 3.964, 6.328], [0.571, 9.395, 11.257], [5.046, 7.908, 11.818], [3.249, 5.728, 5.574], [6.077, 6.374, 8.181], [7.47, 6.648, 5.354], [9.991, 6.007, 9.746], [9.694, 1.785, 9.846], [3.808, 7.034, 6.338], [7.0, 1.966, 11.474], [6.095, 0.995, 10.541], [5.039, 7.69, 5.509], [4.995, 0.875, 16.996], [1.303, 4.663, 11.093], [0.62, 1.399, 10.444], [6.478, 3.547, 11.207], [4.832, 3.805, 11.084], [6.71, 7.757, 7.614], [0.316, 5.029, 7.519], [6.17, 10.262, 9.496], [3.791, 7.5, 12.774], [4.504, 6.445, 7.712], [2.979, 3.756, 7.414], [7.827, 5.124, 19.05], [4.696, 9.66, 9.334], [1.307, 0.908, 12.913], [4.164, 3.02, 8.239], [10.172, 4.627, 10.656], [9.407, 4.588, 12.034], [4.05, 3.232, 5.091], [2.058, 6.185, 9.272], [5.555, 2.891, 5.675], [2.046, 3.934, 15.397], [9.461, 0.794, 8.522], [3.743, 1.508, 8.647], [9.966, 0.881, 6.992], [6.954, 9.001, 10.178], [0.534, 10.145, 6.68], [2.902, 4.169, 5.823], [2.411, 9.718, 8.419], [6.131, 6.465, 9.79], [6.595, 4.036, 5.163], [8.502, 1.645, 10.94], [0.008, 2.388, 6.715], [7.608, 7.147, 11.839], [4.261, 2.741, 12.128], [3.954, 5.181, 11.287], [2.509, 7.029, 11.822], [0.559, 6.25, 8.53], [9.084, 4.483, 5.762], [6.385, 7.628, 10.92], [1.488, 8.949, 7.333], [4.608, 3.792, 9.511], [8.576, 0.774, 6.182], [6.12, 1.372, 5.5], [6.996, 5.216, 7.463], [7.029, 0.372, 6.436], [2.499, 5.77, 10.799], [2.605, 8.134, 6.447], [6.599, 0.377, 8.061], [6.583, 7.89, 5.99], [5.095, 2.664, 14.01], [5.5, 7.379, 18.336], [6.337, 5.286, 22.748], [1.418, 0.038, 20.942], [7.012, 3.498, 18.209], [2.529, 8.785, 21.224], [8.651, 9.786, 16.698], [9.195, 3.537, 20.743], [-0.097, 4.435, 18.197], [3.594, 3.442, 18.497], [0.121, 1.295, 17.733], [9.713, 6.152, 18.774], [3.895, 1.788, 22.712], [2.309, 7.473, 15.218], [-0.057, 0.035, 22.329], [3.948, 0.039, 20.748], [9.144, 1.788, 22.703], [2.532, 1.788, 21.232], [7.779, 5.286, 21.22], [9.142, 5.291, 22.699], [6.339, 8.781, 22.748], [5.417, 1.43, 15.51], [1.086, 1.786, 22.756], [5.194, 0.032, 22.333], [3.946, 3.535, 20.748], [5.928, 4.351, 14.526], [5.247, 2.124, 18.07], [6.664, 3.534, 20.941], [3.604, 7.115, 18.635], [5.192, 7.033, 22.326], [2.748, 8.858, 19.065], [5.193, 3.534, 22.334], [7.781, 1.785, 21.225], [6.559, 7.235, 15.755], [1.724, 9.152, 16.406], [1.415, 3.536, 20.942], [5.29, 4.563, 17.406], [8.722, 7.166, 17.385], [9.193, 7.035, 20.736], [6.665, 0.034, 20.938], [3.249, 3.231, 14.579], [3.424, 0.528, 16.973], [10.287, 8.396, 16.805], [-0.06, 3.536, 22.331], [6.926, 8.378, 17.487], [2.529, 5.288, 21.226], [1.085, 5.288, 22.75], [9.197, 0.04, 20.741], [2.349, 3.629, 16.962], [3.943, 7.033, 20.742], [6.338, 1.782, 22.752], [9.002, 0.143, 18.622], [0.144, 9.466, 18.542], [2.534, 1.821, 19.106], [1.932, 0.036, 18.238], [7.874, 9.014, 19.131], [8.205, 3.216, 16.695], [2.944, 5.27, 19.106], [3.606, 6.838, 16.59], [-0.06, 7.035, 22.323], [0.764, 6.977, 17.824], [1.412, 7.036, 20.931], [3.895, 8.784, 22.698], [7.779, 8.785, 21.218], [5.22, 5.832, 15.75], [5.932, 10.094, 17.237], [6.663, 7.035, 20.931], [1.087, 8.783, 22.748], [10.175, 3.039, 16.948], [9.144, 8.786, 22.693], [3.894, 5.288, 22.703], [7.898, 1.821, 19.035], [6.787, 1.72, 13.059], [1.692, 0.147, 14.818], [7.542, 7.499, 13.912], [2.84, 0.219, 10.834], [4.2, 6.493, 14.005], [0.211, 7.552, 14.974], [7.667, 0.534, 15.065], [7.585, 4.775, 13.166], [1.658, 3.066, 12.649], [10.266, 5.715, 13.705], [9.324, 8.224, 10.91], [0.211, 8.647, 13.191]]}, "run_times": ["melt and quench of 2 cells with the learned potential PET-MAD, 64 runs (156 atoms): 2,082 to 5,046 s each on 4 vCPUs (AMD EPYC, Intel Xeon).", "r²SCAN relaxation, 124 runs (156 atoms): 103 to 966 s each on 16 vCPUs (AMD EPYC, Intel Xeon).", "HSE06 single point, 4 runs (156 atoms): 426 to 676 s each on 16 vCPUs (AMD EPYC, Intel Xeon)."]}